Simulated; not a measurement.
{"formula": "C20H18N4", "space_group": "P-1", "property": "relaxed structure and formation energy", "method": {"name": "r²SCAN+rVV10", "program": "dft", "known_error": "On molecular and organic crystals with hydrogen in our tests, none with a Hubbard U, it put 14 formation energies 0.1 eV per atom below their measured enthalpies, and made volumes 5% too small, on average. Its competing phases and elements may have used any of our builds. Put on one zero, their energies agreed within 0.13 meV per atom in nine of ten, but about one magnetic run in fifty ended in another state."}, "notes": ["The hull is built from a list of measured and predicted phases of these elements, in the same method. Most of those were relaxed by a learned potential and then loosely by DFT, which in a few left the potential's cell as it was.", "The formation energy leaves out zero-point energy, which matters with so much hydrogen.", "The cohesive energy is relative to free atoms, and not to free molecules.", "An organic compound can lie far above the hull and still keep, since its bonds change only over high barriers.", "The groups are judged by their atoms' distances, and leave out bonds to metals.", "A label such as C1 counts that element's sites, in the structure's order.", "The formation energy is relative to graphite, H₂ molecules and N₂ molecules.", "Our list of phases has no other structure of this formula, so none was compared.", "In a crystal of molecules, the gap in r²SCAN+rVV10 was typically 35 to 45% narrower than by G₀W₀ in our tests."], "structure": {"cell": {"a": 5.779, "b": 8.082, "c": 8.648, "alpha": 95.09, "beta": 89.78, "gamma": 105.38}, "sites": [["C", "2i", -0.0059, 0.1906, 0.1258], ["C", "2i", 0.0517, 0.5296, 0.7878], ["C", "2i", 0.0374, 0.6423, 0.2993], ["C", "2i", 0.077, 0.3466, 0.2142], ["C", "2i", 0.1262, 0.2415, 0.6905], ["C", "2i", 0.2626, 0.5732, 0.878], ["C", "2i", 0.3316, 0.7339, 0.9623], ["C", "2i", 0.3636, 0.8401, 0.4313], ["C", "2i", 0.4078, 0.9871, 0.3496], ["C", "2i", 0.4599, 0.8553, 0.5815], ["H", "2i", 0.0624, 0.133, 0.6034], ["H", "2i", 0.0937, 0.0937, 0.123], ["H", "2i", 0.1404, 0.1899, 0.8018], ["H", "2i", 0.2399, 0.3742, 0.2842], ["H", "2i", 0.3068, 0.3135, 0.6616], ["H", "2i", 0.3728, 0.4843, 0.8838], ["H", "2i", 0.3426, 0.9754, 0.2305], ["H", "2i", 0.427, 0.7412, 0.644], ["H", "2i", 0.4951, 0.7709, 0.0335], ["N", "2i", 0.2067, 0.8509, 0.9627], ["N", "2i", 0.2478, 0.6769, 0.3614]], "relaxed_in": "r²SCAN+rVV10", "before_relaxation": {"source": "a measured one from the Crystallography Open Database", "space_group": "P-1", "cell": {"a": 5.89, "b": 8.069, "c": 8.848, "alpha": 94.77, "beta": 92.05, "gamma": 104.16}, "sites": [["C", "2i", 0.0011, 0.1927, 0.1227], ["C", "2i", 0.0401, 0.528, 0.7884], ["C", "2i", 0.0534, 0.643, 0.2996], ["C", "2i", 0.0877, 0.3471, 0.2093], ["C", "2i", 0.1123, 0.2431, 0.6772], ["C", "2i", 0.2534, 0.5697, 0.8732], ["C", "2i", 0.3263, 0.7294, 0.9563], ["C", "2i", 0.3763, 0.8425, 0.4248], ["C", "2i", 0.4339, 0.9893, 0.3465], ["C", "2i", 0.4452, 0.8552, 0.5782], ["H", "2i", 0.0443, 0.1496, 0.5985], ["H", "2i", 0.0916, 0.11, 0.1222], ["H", "2i", 0.1386, 0.195, 0.7726], ["H", "2i", 0.2328, 0.3683, 0.2669], ["H", "2i", 0.262, 0.3105, 0.6455], ["H", "2i", 0.3481, 0.4899, 0.8743], ["H", "2i", 0.3899, 0.9823, 0.2414], ["H", "2i", 0.4088, 0.7558, 0.632], ["H", "2i", 0.4726, 0.7555, 0.0132], ["N", "2i", 0.2027, 0.8483, 0.961], ["N", "2i", 0.2676, 0.6792, 0.3478]]}}, "values": {"formation_energy_eV_per_atom": 0.02, "energy_above_hull_meV_per_atom": 205, "cohesive_energy_eV_per_atom": 5.11, "band_gap_eV": 2.01, "gap_is_direct": false, "least_direct_gap_eV": 2.08, "density_g_per_cm3": 1.35, "volume_Å3_per_atom": 9.23, "magnetic_order": "none", "covalent_groups_of_non_metals_per_formula_unit": {"C20H18N4": 1}, "dimensions_of_bonding": 0, "is_polar": false, "nearest_neighbours_Å": {"C–H": 1.08, "C–N": 1.28, "C–C": 1.38}, "neighbours": {"C1 and C7": "1 H at 1.09 Å, 1 N at 1.33 to 1.34 Å and 1 C at 1.38 to 1.39 Å (N–C–C 124°)", "C2": "3 C (2 at 1.40 and 1 at 1.48 Å)", "C3 and C8": "1 N at 1.28 to 1.39 Å and 2 C at 1.40 to 1.50 Å", "C4, C6, C9 and C10": "1 H at 1.08 to 1.09 Å and 2 C at 1.38 to 1.40 Å (C–C–C 119 to 121°)", "C5": "3 H at 1.09 Å and 1 C at 1.50 Å", "H1, H2, H3, H4, H5, H6, H7, H8 and H9": "1 C at 1.08 to 1.09 Å", "N1 and N2": "2 C at 1.28 to 1.39 Å (117 to 122° apart)"}, "lowest_mixture_of_other_formulas": [{"formula": "C", "share_of_atoms": 0.441}, {"formula": "NH3", "space_group": "P2_13", "share_of_atoms": 0.381, "formation_energy_eV_per_atom": -0.365, "structure_is_from": "the Materials Project"}, {"formula": "CH4", "space_group": "I-43m", "share_of_atoms": 0.179, "formation_energy_eV_per_atom": -0.258, "structure_is_from": "the Materials Project"}], "energy_above_that_mixture_meV_per_atom": 205}, "measured": ["Measured at 110 K: a = 5.890 Å, b = 8.069 Å, c = 8.848 Å, α = 94.77°, β = 92.05° and γ = 104.16° (Acta Crystallographica E, 2002; COD 2201058). The relaxed volume is 4.4% smaller. In the measured cell, the relaxed fractional coordinates put every atom but H within 0.17 Å of its measured place, and every H within 0.29 Å. A measured place of H is often rough, above all where it was found with X-rays, which hardly see H and put it too near the atom that it is bonded to.", "Measured: volume 9.66 Å³/atom (110 K, diffraction)."], "notes_on_the_results": {"notes": ["DFT reaches this structure both by itself and after a learned potential has taken the relaxation's first steps. No distortion of lower symmetry was looked for, except any that an order of spins or orbitals brings, so the crystal may be unstable against one.", "The strongest bonds, judged by their lengths, form separate C₂₀H₁₈N₄ groups, and the shortest contact between those is H–H at 2.18 Å. Between atoms other than H it is C–C at 3.33 Å.", "No moments survive from a start with parallel spins.", "The band gap is indirect, from the zone-boundary point k = (0.5, 0, 0) to the zone-boundary point k = (0.5, −0.5, 0.5). The least direct gap lies at the zone-boundary point k = (0.5, −0.5, 0.5). Here k is in the reciprocal axes of the conventional cell."]}, "run_times": {"relaxation_and_ground_state": ["The learned potential PET-MAD, first guess at the structure, which DFT may not use (42 atoms): 40 s on 4 vCPUs (AMD EPYC).", "r²SCAN+rVV10 single point, 2 runs (42 atoms, 24 k-points, spin-polarised): 5 to 7 s each on 16 vCPUs (AMD EPYC).", "r²SCAN+rVV10 relaxation, 5 runs (42 atoms): from 5 s (24 k-points, 2 steps) to 19 s (18 k-points, 12 steps) on 16 vCPUs (AMD EPYC), summing to 64 s.", "r²SCAN+rVV10 single point with band energies, 3 runs (42 atoms, 24 k-points): from 5 s (bands at 15 k-points) to 9 s (bands at 30 k-points) on 16 vCPUs (AMD EPYC), summing to 22 s.", "Together these used 29 vCPU-minutes."]}}